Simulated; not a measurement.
{"formula": "PtAu2Sn4", "space_group": "C2/m", "property": "Mössbauer parameters", "of": {"nucleus": "119Sn"}, "method": {"name": "r²SCAN", "program": "dft", "known_error": "In our tests its isomer shifts missed 27 measured ones by 0.12 mm/s on average, and its splittings were typically a quarter off, and too large for tin(II)."}, "notes": ["The parameters are for atoms at rest. Velocities are for the γ ray of 23.87 keV. The splitting has the sign of eQVzz, for the excited level's tabulated quadrupole moment Q of −132 mb (Stone, IAEA, INDC(NDS)-0833, 2021). A site's number counts its element's sites in the structure's order.", "The isomer shift is against CaSnO₃ or SnO₂, from the density at the nucleus by a straight line that is fitted to the measured shifts of 27 sites. How well it ranks similar crystals hasn't been tested.", "Spin–orbit coupling is left out, which can move the gradients at and beside Pt, Au and Sn. In our tests it moved some heavy elements' by next to nothing, and Bi's in Bi₂Se₃ by over half."], "structure": {"cell": {"a": 7.721, "b": 4.461, "c": 9.676, "beta": 104.28}, "sites": [["Pt", "2a", 0, 0, 0], ["Au", "4i", 0.1071, 0, 0.2952], ["Sn", "4i", 0.1955, 0, 0.6017], ["Sn", "4i", 0.3724, 0, 0.1186]], "relaxed_in": "r²SCAN", "starting_structure": "a calculated one from the Alexandria database"}, "values": {"sites": {"Sn1": {"isomer_shift_mm_per_s": 2.4, "quadrupole_splitting_mm_per_s": -0.49, "Vzz_1e21_V_per_m2": 5.88, "asymmetry": 0.29, "Vzz_axis": "towards a neighbouring Au"}, "Sn2": {"isomer_shift_mm_per_s": 2.22, "quadrupole_splitting_mm_per_s": -0.91, "Vzz_1e21_V_per_m2": 11.0, "asymmetry": 0.01, "Vzz_axis": "at 71° to its shortest bond (to Pt)"}}, "mean_isomer_shift_mm_per_s": 2.31}, "ground_state": {"method": "r²SCAN", "program": "dft", "energy_above_hull_meV_per_atom": 58, "magnetic_order": "none"}, "notes_on_the_results": {"notes": ["By Löwdin's projections, Sn1's valence shell holds 1.63 s and 2.56 p electrons, of which the p orbital along the axis of Vzz holds 0.82 electrons, and the two across it 0.87 each on average; Sn2's valence shell holds 1.61 s and 2.56 p electrons, of which the p orbital along the axis of Vzz holds 0.77 electrons, and the two across it 0.90 each on average. These counts move charge from anions to cations, so they compare only between sites with like neighbours, and to about 0.03 electron. In our tests an imbalance of under 0.2 electron followed the gradient poorly. In a few test crystals an s electron was worth about +3.6 mm/s of shift, and a p electron −0.4.", "The remaining notes are on the crystal's structure and ground state.", "Another structure of this formula, one from Alexandria in space group C2/m too but with its atoms arranged differently, lies 51 meV per atom below the crystal."]}, "run_times": {"this_property": ["r²SCAN single point with electric field gradients, 2 runs (7 atoms): 8 s (1,176 k-points) and 37 s (2,592 k-points) on 16 vCPUs.", "r²SCAN single point (7 atoms, 605 k-points): 7 s on 16 vCPUs (AMD EPYC).", "Together these used 14 vCPU-minutes."]}}